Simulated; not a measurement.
{"formula": "LaMoO4Cl", "space_group": "C2/m", "property": "band gap", "method": {"name": "HSE06, without phonons or spin–orbit coupling, but for the values that name the coupling", "program": "dft"}, "notes": ["HSE06's band edges were sought on its k-mesh, at points where the ground state's bands lie at or near their edges, and where its own levels pointed to a narrower gap. So a place that symmetry doesn't fix is usually taken from those bands, and is only rough.", "Coordinates of k are in the reciprocal axes of the conventional cell."], "caution": "The crystal's structure or ground state is in some doubt; see the notes after the results.", "structure": {"cell": {"a": 10.615, "b": 7.593, "c": 7.087, "beta": 106.29}, "sites": [["La", "4i", 0.2234, 0, 0.1213], ["Mo", "4i", 0.3634, 0, 0.7355], ["O", "4i", 0.2942, 0, 0.481], ["O", "4i", 0.4655, 0, 0.2102], ["O", "8j", 0.1922, 0.3182, 0.1491], ["Cl", "4i", 0.0149, 0, 0.7626]], "relaxed_in": "r²SCAN", "starting_structure": "a calculated one from the Open Quantum Materials Database"}, "values": {"band_gap_eV": 4.14, "gap_type": "indirect", "valence_top_at": "Γ", "conduction_bottom_at": "zone-boundary point k = (0, 0, 0.5)", "least_direct_gap_eV": 4.5, "least_direct_gap_at": "near k = (0, 0.25, 0)", "band_gap_with_spin_orbit_eV": 4.13}, "ground_state": {"method": "r²SCAN", "program": "dft", "energy_above_hull_meV_per_atom": 21, "band_gap_eV": 3.3, "magnetic_order": "none"}, "notes_on_the_results": {"notes": ["The gap with spin–orbit coupling is HSE06's, less the 0.01 eV that the coupling takes from the gap in r²SCAN on this structure.", "The remaining notes are on the crystal's structure and ground state.", "The crystal lies 21 meV per atom above another structure of this formula, one from the Materials Project in space group P2_1/c."], "on_the_method": {"known_error": "In our tests on 35 oxides of early transition metals to which it gave over 4 eV, HSE06's gap was always wider than the measured one, mostly an edge of absorption, by 1.0 eV on average."}}, "run_times": {"this_property": ["HSE06 single point with band energies (14 atoms, 3×3×3 k-mesh, bands at 7 k-points): 26 s on 16 vCPUs (Intel Xeon).", "r²SCAN+SOC single point with band energies (14 atoms, 45 k-points, with a search for the band edges over many further k-points): 10 s on 16 vCPUs (AMD EPYC).", "Together these used 9.6 vCPU-minutes.", "Of these, the runs added for a study of the band edges with spin–orbit coupling (methods run: r²SCAN+SOC) used 2.7 vCPU-minutes.", "A calculation may also rest on runs that weren't added for it."]}}